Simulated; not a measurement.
{"material": "amorphous SiO₂/largely crystalline HfO₂ with an oxide layer of 75% B and 25% La", "family": "dipole layers between amorphous silica and largely crystalline hafnia", "design": {"dopant": "B", "codopant": "La", "share": 25}, "added_cations_1e14_per_cm2": {"B": 5.44, "La": 1.81}, "method": "Learned potentials made this structure. NEP89 quenched the two films, and PET-MAD relaxed them, and then, with every mass set to 25 u, melted the middle of the stack at 5000 K, held it at 3200 K for 4.5 ps, cooled it to 1400 K in 9 ps and then to 100 K, and relaxed it. r²SCAN at 500 eV (PAW, Γ point, dipole correction) then relaxed it for up to 12 steps, towards 0.12 eV/Å. Atoms tagged 0 stayed where the potentials put them, and those tagged 2 moved as one body. The undoped stacks' and crystalline oxides' values were calculated beforehand in the DFT code, with the same PAW files. A threshold shift is the vacuum step of a blank, which is the same stack with a layer of HfO₂, less this stack's.", "check_against_measurements": "This method missed its check: for six elements, differences between mean shifts were 0.32 V off, where 0.25 was allowed and predicting no change gives 0.44. That supports a large change's direction, and not its size. The other quantities are unchecked.", "limits": "There is no silicon channel, gate metal or fixed charge, and the layer was put at the interface by hand. The potentials have no explicit long-range electrostatics. PET-MAD's energies favour large dipoles more than r²SCAN's do, so it probably exaggerates differences between layers. The slab's free faces can set its gap. The melt's height is fixed by an assumed volume for each oxide, which the added thickness mostly repeats.", "note": "This is one small glass. Its step scatters from glass to glass by 0.6 to 1.2 V, depending on the layer, so only the mean of many is a prediction. A state's shares are as the DFT code divides it among the atoms, and another division would give other shares.", "zero_of_the_shifts": "The blank only adds HfO₂ to HfO₂, which should shift nothing, yet its vacuum step lies 0.26 ± 0.05 V from that of the stack with no layer, for an unknown cause. So the zero of these shifts is unsure by about that much, and those from the blank were mostly more negative than the measured ones.", "threshold_shift_of_all_cells_V": {"mean": -0.348, "standard_error": 0.078, "cells": 126, "mean_from_the_stack_with_no_layer": -0.085}, "r2SCAN": {"vacuum_step_hafnia_less_silica_eV": -0.512, "slab_gap_eV": 4.381, "highest_filled_state_shares": {"O": 0.95, "Si": 0.0, "Hf": 0.05, "B": 0.0, "La": 0.0}, "lowest_empty_state_shares": {"O": 0.38, "Si": 0.0, "Hf": 0.57, "B": 0.01, "La": 0.04}, "threshold_shift_V": -1.106, "largest_force_left_eV_per_angstrom": 0.11, "dopants": {"B": {"effective_coordination_number": 2.98, "oxygen_bond_angstrom": 1.365, "share_of_its_oxygens_on_Si": 0.31, "share_of_its_oxygens_on_Hf": 0.62}, "La": {"effective_coordination_number": 4.73, "oxygen_bond_angstrom": 2.368, "share_of_its_oxygens_on_Si": 0.2, "share_of_its_oxygens_on_Hf": 0.9}}, "Si_O_Si_bridges": 43, "oxygens_on_one_Si": 10, "O_O_bonds": 0}, "structure_from_the_learned_potentials": {"cell_angstrom": [10.5, 10.5, 29.0], "elements": "O O O O O O Si Si O Si Si O Si Si O O O Si O O O O O Si O Si O O O O O O Si O O Si Si Si O Si O O O O Si O O O Si O O Si Si Si O Si O O O Si O Si O O O Si O O O Si O O O Hf O Hf O O Hf O O O O O Hf Hf O O O O O O Hf O Hf O O O O Hf O O O O O O Hf Hf Hf Hf O O Hf O O O Hf Hf O O O Hf O O O Hf Hf Hf O Hf O O O Hf Hf O O Hf O O O O O Hf O O O B O B O La O O O B O B La B O O B O", "tags": "01001011010111000000111110000110010111011001010100001110001000111111111121122112221212221211211211112221111212112222212221212222212112111211211111111111111111111111", "positions_angstrom": [[6.141, 8.973, 7.458], [8.29, 3.359, 10.906], [9.391, 1.949, 9.218], [10.166, 5.298, 6.412], [1.113, 7.956, 10.091], [6.963, 2.756, 8.571], [8.366, 3.192, 9.305], [1.47, 9.392, 16.369], [1.742, 6.793, 5.64], [4.325, 9.572, 10.809], [8.683, 5.002, 7.018], [8.96, 0.43, 11.283], [7.233, 4.074, 11.872], [1.127, 10.21, 13.509], [5.403, 3.307, 6.613], [3.148, 7.397, 7.817], [1.824, 9.548, 8.141], [3.17, 6.574, 6.412], [3.683, 3.306, 8.591], [4.172, 9.455, 9.207], [5.588, 6.841, 10.71], [0.521, 4.25, 12.719], [9.858, 5.972, 11.09], [2.777, 3.813, 9.906], [3.409, 8.38, 11.411], [0.199, 6.823, 6.162], [8.494, 9.266, 6.734], [4.538, 7.1, 5.684], [6.724, 8.22, 5.163], [2.621, 2.48, 10.767], [3.732, 2.668, 13.131], [7.877, 6.436, 6.797], [0.592, 8.653, 8.728], [1.275, 4.473, 10.068], [10.077, 9.801, 9.212], [9.043, 0.419, 9.669], [1.88, 7.89, 11.519], [6.318, 7.84, 11.744], [7.638, 0.006, 8.972], [8.866, 6.606, 12.209], [5.846, 9.311, 11.294], [3.407, 5.007, 6.664], [8.854, 4.558, 8.592], [1.794, 6.353, 11.976], [5.357, 8.448, 6.101], [7.847, 5.356, 12.591], [4.016, 9.436, 6.443], [1.725, 0.982, 12.73], [8.147, 7.855, 5.952], [7.968, 3.675, 6.333], [6.979, 1.038, 6.625], [7.304, 10.127, 7.446], [3.042, 1.67, 12.075], [5.158, 5.432, 10.121], [9.55, 7.281, 13.45], [4.506, 4.257, 7.579], [0.11, 7.644, 7.564], [5.345, 5.358, 8.493], [5.98, 7.652, 13.352], [3.329, 9.028, 7.892], [9.567, 7.525, 5.184], [6.842, 2.643, 6.961], [5.995, 4.3, 10.897], [1.757, 10.198, 14.994], [3.988, 0.481, 11.515], [9.106, 0.944, 12.786], [3.64, 5.06, 10.475], [1.04, 7.861, 19.184], [7.906, 7.735, 11.509], [0.752, 5.221, 11.44], [1.28, 8.868, 12.657], [9.998, 10.406, 13.664], [10.379, 3.409, 23.835], [1.689, 0.927, 19.634], [9.58, 5.58, 17.626], [10.378, 10.099, 22.31], [5.128, 8.981, 22.023], [4.993, 10.321, 15.674], [5.183, 5.842, 19.681], [5.127, 6.259, 21.823], [5.128, 3.729, 22.014], [6.876, 3.41, 23.833], [8.912, 3.124, 17.559], [8.628, 8.984, 22.017], [4.994, 0.995, 19.676], [6.878, 4.848, 22.304], [10.38, 6.215, 23.775], [10.376, 0.966, 23.787], [8.52, 10.307, 18.149], [1.627, 8.979, 22.018], [10.402, 5.186, 20.003], [3.414, 5.02, 20.275], [1.627, 7.507, 23.407], [0.348, 2.469, 19.564], [3.106, 3.298, 17.332], [8.629, 3.734, 22.021], [6.284, 4.086, 15.994], [5.774, 1.781, 14.61], [1.323, 2.759, 16.95], [3.443, 6.483, 16.726], [5.135, 1.008, 21.826], [8.628, 6.262, 21.821], [3.375, 8.655, 23.837], [6.727, 10.334, 20.204], [5.231, 10.158, 18.072], [5.139, 5.446, 13.571], [4.695, 3.766, 14.464], [1.628, 2.26, 23.412], [8.45, 5.975, 19.395], [5.127, 7.508, 23.41], [7.057, 5.329, 17.815], [7.899, 6.486, 15.482], [10.38, 4.846, 22.304], [3.378, 6.213, 23.779], [1.632, 6.256, 21.821], [10.376, 8.656, 23.834], [3.378, 10.093, 22.309], [1.814, 6.204, 19.675], [6.877, 6.216, 23.778], [6.878, 8.657, 23.836], [8.629, 1.014, 21.826], [0.159, 3.84, 18.13], [1.63, 3.727, 22.017], [6.479, 7.343, 19.617], [3.379, 3.407, 23.834], [3.379, 4.845, 22.304], [8.627, 7.512, 23.406], [5.129, 2.262, 23.408], [3.38, 0.965, 23.778], [7.032, 9.025, 18.722], [1.624, 1.007, 21.829], [6.94, 4.858, 20.245], [3.313, 2.128, 18.978], [6.878, 10.1, 22.311], [10.227, 9.169, 18.506], [8.764, 7.869, 18.922], [10.403, 8.906, 16.429], [8.628, 2.261, 23.412], [6.522, 8.826, 16.713], [10.496, 10.334, 20.127], [6.882, 0.967, 23.786], [3.362, 4.625, 15.661], [9.618, 4.075, 14.691], [8.419, 4.778, 16.145], [9.646, 2.405, 13.028], [4.098, 2.058, 16.06], [1.492, 10.3, 17.773], [6.76, 1.816, 13.668], [6.736, 3.05, 13.064], [10.105, 3.613, 13.522], [6.223, 2.331, 19.096], [8.382, 1.757, 19.48], [7.618, 0.803, 13.493], [3.766, 6.984, 18.641], [1.983, 5.105, 17.921], [4.916, 1.151, 15.506], [4.801, 4.71, 17.834], [6.04, 4.656, 17.221], [8.438, 8.471, 15.009], [5.316, 6.685, 14.13], [4.829, 6.966, 15.374], [3.298, 10.347, 20.243], [5.531, 9.746, 16.795], [2.392, 8.077, 16.371]]}, "structure_after_r2SCAN": {"cell_angstrom": [10.5, 10.5, 29.0], "elements": "O O O O O O Si Si O Si Si O Si Si O O O Si O O O O O Si O Si O O O O O O Si O O Si Si Si O Si O O O O Si O O O Si O O Si Si Si O Si O O O Si O Si O O O Si O O O Si O O O Hf O Hf O O Hf O O O O O Hf Hf O O O O O O Hf O Hf O O O O Hf O O O O O O Hf Hf Hf Hf O O Hf O O O Hf Hf O O O Hf O O O Hf Hf Hf O Hf O O O Hf Hf O O Hf O O O O O Hf O O O B O B O La O O O B O B La B O O B O", "tags": "01001011010111000000111110000110010111011001010100001110001000111111111121122112221212221211211211112221111212112222212221212222212112111211211111111111111111111111", "positions_angstrom": [[6.141, 8.973, 7.458], [8.296, 3.328, 10.904], [9.391, 1.949, 9.218], [10.166, 5.298, 6.412], [1.085, 7.877, 10.046], [6.963, 2.756, 8.571], [8.367, 3.19, 9.306], [1.349, 9.036, 16.263], [1.742, 6.793, 5.64], [4.292, 9.475, 10.816], [8.683, 5.002, 7.018], [8.927, 0.371, 11.269], [7.185, 3.963, 11.864], [1.062, 10.048, 13.476], [5.403, 3.307, 6.613], [3.148, 7.397, 7.817], [1.824, 9.548, 8.141], [3.17, 6.574, 6.412], [3.683, 3.306, 8.591], [4.172, 9.455, 9.207], [5.624, 6.726, 10.728], [0.481, 4.125, 12.664], [9.794, 5.886, 11.086], [2.74, 3.737, 9.895], [3.381, 8.247, 11.343], [0.199, 6.823, 6.162], [8.494, 9.266, 6.734], [4.538, 7.1, 5.684], [6.724, 8.22, 5.163], [2.517, 2.334, 10.644], [3.565, 2.602, 12.989], [7.877, 6.436, 6.797], [0.592, 8.653, 8.728], [1.245, 4.412, 10.037], [10.077, 9.801, 9.212], [9.043, 0.418, 9.667], [1.849, 7.771, 11.47], [6.252, 7.72, 11.825], [7.638, 0.006, 8.972], [8.839, 6.47, 12.266], [5.791, 9.194, 11.356], [3.407, 5.007, 6.664], [8.854, 4.558, 8.592], [1.752, 6.244, 11.941], [5.357, 8.448, 6.101], [7.783, 5.241, 12.601], [4.016, 9.436, 6.443], [1.634, 0.833, 12.691], [8.147, 7.855, 5.952], [7.968, 3.675, 6.333], [6.979, 1.038, 6.625], [7.304, 10.127, 7.446], [2.911, 1.548, 11.987], [5.141, 5.338, 10.131], [9.592, 7.048, 13.513], [4.506, 4.257, 7.579], [0.11, 7.644, 7.564], [5.345, 5.358, 8.493], [5.826, 7.472, 13.395], [3.329, 9.028, 7.892], [9.567, 7.525, 5.184], [6.842, 2.643, 6.961], [5.968, 4.166, 10.854], [1.691, 9.935, 14.953], [3.912, 0.371, 11.511], [9.081, 0.816, 12.791], [3.623, 4.963, 10.496], [0.905, 7.338, 18.994], [7.862, 7.68, 11.725], [0.694, 5.128, 11.413], [1.222, 8.74, 12.584], [9.937, 10.235, 13.643], [10.207, 2.876, 23.708], [1.528, 0.453, 19.532], [9.428, 5.169, 17.554], [10.206, 9.566, 22.183], [4.956, 8.448, 21.896], [5.085, 10.024, 15.501], [5.025, 5.352, 19.561], [4.955, 5.726, 21.697], [4.956, 3.196, 21.887], [6.704, 2.877, 23.706], [8.718, 2.717, 17.398], [8.456, 8.451, 21.89], [4.822, 0.498, 19.541], [6.706, 4.315, 22.177], [10.208, 5.682, 23.648], [10.204, 0.433, 23.66], [8.356, 9.791, 17.991], [1.455, 8.446, 21.891], [10.237, 4.676, 19.898], [3.245, 4.529, 20.141], [1.455, 6.974, 23.28], [0.158, 1.978, 19.381], [2.947, 2.844, 17.21], [8.457, 3.201, 21.894], [6.166, 3.73, 15.858], [5.546, 1.497, 14.31], [1.173, 2.309, 16.772], [3.238, 6.094, 16.636], [4.963, 0.475, 21.699], [8.456, 5.729, 21.694], [3.203, 8.122, 23.71], [6.55, 9.824, 20.066], [5.045, 9.708, 17.913], [5.071, 5.22, 13.478], [4.58, 3.544, 14.371], [1.456, 1.727, 23.285], [8.273, 5.506, 19.333], [4.955, 6.975, 23.283], [6.877, 4.962, 17.707], [7.757, 6.23, 15.401], [10.208, 4.313, 22.177], [3.206, 5.68, 23.652], [1.46, 5.724, 21.694], [10.204, 8.124, 23.707], [3.206, 9.56, 22.182], [1.608, 5.678, 19.573], [6.705, 5.683, 23.651], [6.706, 8.124, 23.709], [8.457, 0.481, 21.699], [-0.024, 3.354, 17.958], [1.458, 3.194, 21.89], [6.352, 6.845, 19.552], [3.207, 2.874, 23.707], [3.207, 4.312, 22.177], [8.455, 6.979, 23.279], [4.957, 1.729, 23.281], [3.208, 0.432, 23.652], [6.87, 8.516, 18.602], [1.452, 0.474, 21.702], [6.777, 4.333, 20.114], [3.136, 1.639, 18.844], [6.706, 9.567, 22.184], [10.08, 8.671, 18.384], [8.616, 7.409, 18.878], [10.284, 8.551, 16.288], [8.456, 1.728, 23.286], [6.38, 8.385, 16.594], [10.341, 9.819, 19.997], [6.71, 0.434, 23.659], [3.202, 4.258, 15.565], [9.61, 3.938, 14.658], [8.269, 4.52, 16.046], [9.643, 2.262, 13.021], [4.017, 1.677, 15.942], [1.36, 9.867, 17.694], [6.665, 1.627, 13.55], [6.71, 2.887, 13.008], [10.092, 3.479, 13.493], [6.059, 1.822, 18.962], [8.214, 1.246, 19.329], [7.588, 0.658, 13.47], [3.66, 6.52, 18.516], [1.82, 4.634, 17.804], [4.846, 0.834, 15.324], [4.669, 4.185, 17.736], [5.894, 4.23, 17.116], [8.295, 8.25, 14.932], [5.196, 6.428, 14.111], [4.68, 6.611, 15.356], [3.132, 9.855, 20.116], [5.44, 9.36, 16.653], [2.244, 7.707, 16.225]]}, "run_times": ["melt and quench of 2 cells with the learned potential PET-MAD, 64 runs (164 atoms): 2,804 to 8,060 s each on 4 vCPUs (AMD EPYC, Intel Xeon).", "r²SCAN relaxation, 128 runs (164 atoms): 140 to 1,223 s each on 16 vCPUs (AMD EPYC, Intel Xeon).", "HSE06 single point, 4 runs (164 atoms): 433 to 554 s each on 16 vCPUs (AMD EPYC)."]}